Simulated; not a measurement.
{"formula": "MnPt", "space_group": "P4/mmm", "property": "an error bar on a formation energy", "method": {"name": "BEEF-vdW's ensemble, starting from the crystal as relaxed in r²SCAN", "program": "VASP 6.6.1", "settings": {"compare": "elements"}, "run_in": "BEEF-vdW", "as_run": ["Energies in BEEF-vdW, by VASP. Each spread is one standard deviation over its ensemble of functionals, with the structures and densities held.", "The crystal was relaxed again in BEEF-vdW, from its ground state's magnetic order, and its volume grew by 2.8%."], "by_quantity": ["formation energy: BEEF-vdW, with its ensemble's spread"], "in_general": "The crystal, its elements and competing phases are relaxed in BEEF-vdW, a trained functional with an ensemble of variants (Wellendorff et al., 2012). Of our 124 nonmagnetic compounds, 65% had a measured enthalpy within one spread. BEEF-vdW's formation enthalpies were 0.18 eV per atom too shallow for insulators, 0.12 for carbides, nitrides and borides, and about right for intermetallics. The spread misses errors that all variants share, as in NiO. VASP gives the energies, their parts, forces and stresses, and ASE makes the ensemble's members from the parts. Our own scripts step the structures to their minima, take differences between phases, and work out the members' spread and shares."}, "notes": ["Energies in BEEF-vdW, by VASP. Each spread is one standard deviation over its ensemble of functionals, with the structures and densities held.", "It wasn't set against any competing phase.", "All the ensemble's functionals are GGAs, so its spread leaves out what a U or exact exchange would do to d or f electrons with moments. Our 124 test compounds had no moments."], "structure": {"cell": {"a": 2.834, "c": 3.659}, "sites": [["Mn", "1a", 0, 0, 0], ["Pt", "1d", 0.5, 0.5, 0.5]], "relaxed_in": "r²SCAN", "starting_structure": "a measured one from the Crystallography Open Database"}, "values": {"formation_energy_in_BEEF-vdW_in_eV_per_atom": -0.556, "spread_of_the_formation_energy_over_BEEF-vdW's_ensemble_in_eV_per_atom": 0.181}, "notes_on_the_results": {"notes": ["The crystal was relaxed again in BEEF-vdW, from its ground state's magnetic order, and its volume grew by 2.8%.", "Formation energy: −0.556 eV per atom, with a spread of 0.181, from α-Mn (space group I-43m, taken as ferrimagnetic, unlike the real metal) and fcc Pt (space group Fm-3m, ferromagnetic in BEEF-vdW, unlike the real metal)."], "on_the_method": {"uncertainty_of_the_calculation": {"formation energy": "0.18 eV per atom"}}}, "run_times": {"this_calculation": ["VASP, BEEF-vdW single point (4 atoms, 5×5×5 k-mesh, spin-polarised, light settings): 30 s on 16 vCPUs (AMD EPYC).", "The learned potential PET-OMat, finite-difference Hessian to precondition DFT's relaxation, 2 runs (4 atoms): 9 to 11 s each on 4 vCPUs (Intel Xeon).", "VASP, BEEF-vdW relaxation, 2 runs (4 atoms, spin-polarised, 3 steps): 1.9 min (320 k-points) and 4.6 min (1,764 k-points) on 16 vCPUs (Intel Xeon).", "VASP, BEEF-vdW single point with its error ensemble, 2 runs (spin-polarised): 28 s (1 atom, 19×19×19 k-mesh) and 2.5 min (4 atoms, 1,764 k-points) on 16 vCPUs.", "VASP, BEEF-vdW single point with its error ensemble (29 atoms, 6×6×6 k-mesh, spin-polarised): 30 min on 32 vCPUs (AMD EPYC).", "Together these used 19 vCPU-hours."]}}